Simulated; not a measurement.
{"property": "adsorption energy", "adsorbate": "Hdmamp", "adsorbate_name": "1-dimethylamino-2-methyl-2-propanol", "adsorbate_formula": "C6H15NO", "surface": "bare Cu(111)", "series": ["Adsorption of Hdmamp on the metals, nitrides and oxides that meet in selective deposition, changing the surface"], "definition": "The energy of the slab with one adsorbate, less those of the relaxed clean slab and the free adsorbate, so that a negative one means binding. It has no zero-point, thermal or spin–orbit term.", "method": "Plane-wave PAW DFT, with a dipole correction and Gaussian smearing of 0.2 eV, extrapolated to none. r²SCAN+rVV10 relaxed the slabs at a cutoff of 570 eV with a shifted 2×2 mesh, and their energies are single points with a shifted 4×4 mesh. rev-vdW-DF2 and vdW-DF2 each relaxed the lowest structure and its references again, with no search of its own (so a looser form may be lower in it) and with the slab scaled to its own lattice, at 510 eV (570 for vdW-DF2). The free adsorbate is in a box, at Γ with 0.01 eV of smearing, relaxed from a conformer that the learned potential OrbMol chose. The DFT code's cutoffs are the middle of a smooth edge, and its single points have its search for lower electronic states. The slab's runs have no spin.", "slab": "The slab was cut from the bulk crystal, with 4 atomic layers. The lowest 2 are held at the bulk's places. Its cell has 64 Cu, and one adsorbate on one side, which is 1.14 per nm².", "search": "The learned potential PET-MAD with D3 and another learned potential proposed poses from 240 starts and 48 further moves. DFT took a few steps in 10 trials, and went on to relax 4. The search was for the whole molecule, and didn't look for its reactions, whose products may lie much lower. Starts were put in contact, so a barrier may lie between the gas and a structure here.", "known_errors": "Against 16 measured energies of NH₃ and small organic molecules on Cu, Ag, Au and Pt, r²SCAN+rVV10 failed our check. It missed them by 0.22 eV on average (31% of their mean), always binding too strongly, and changes between like cases by 0.22 eV (42%). The other methods' errors in the energies were 11% in rev-vdW-DF2, 34% in vdW-DF2 and 55% in RPBE (4 cases). Against the RPA on its own structures, on Cu, Ru, Mo and TiN, r²SCAN+rVV10 bound molecules more strongly by 0.42 eV on average (44%, in 38 cases), and atoms and radicals by 0.45 eV (12%, in 17). rev-vdW-DF2 did so by 21% and 13%. In 70 random cases, two searches that were at least as thorough as this one differed by over 0.05 eV in five (by up to 1.2 eV, or about 50%), and in a sixth only one of them found a minimum with the molecule whole. So a lower structure is missed in a few per cent or more. In 25 cases, 1.3 to 2 times the area moved the energy by 0.02 eV on average (1%), and 0.19 at most. On ten metallic faces two more held layers moved CO's and O's energies by 0.06 eV on average (2%), and by 0.13 at most.", "adsorption_energy_eV": {"r²SCAN+rVV10": -1.06, "rev-vdW-DF2": -0.75, "vdW-DF2": -0.51}, "agreement": "The 3 functionals agree on the sign. They span 0.55 eV, or 52% of r²SCAN+rVV10's value.", "log10_of_the_desorption_rate_per_s": {"about": "Only an estimate, which takes the binding energy for the barrier. Its prefactor of 1e16 per second is assumed, and could be off by two or three powers of ten. Each 0.1 eV of error in the energy is about another, and r²SCAN+rVV10 mostly binds too strongly, so the true rate is probably higher, and may lie outside the range. A reaction may come first.", "150 °C": {"r²SCAN+rVV10": 3, "range_over_the_functionals": [3, 10]}, "300 °C": {"r²SCAN+rVV10": 7, "range_over_the_functionals": [7, 12]}}, "in_r²SCAN+rVV10": {"geometry": {"about": "A bond here is a distance within 0.4 Å of the sum of two covalent radii, or 0.3 Å with H.", "binding": "Its O is bonded to 1 Cu of the surface; its N is bonded to 1 Cu of the surface.", "bonds_to_the_surface": {"adsorbate O (which had bonds to 1 C and 1 H) to surface Cu": {"ang": [2.17], "bond_index_ICOBI": [0.1]}, "adsorbate N (which had bonds to 3 C) to surface Cu": {"ang": [2.34], "bond_index_ICOBI": [0.13]}}, "height_of_its_lowest_O_over_the_outermost_Cu_ang": 2.19, "its_most_changed_bonds_free_and_adsorbed_ang": {"C–N": [[1.455, 1.471], [1.466, 1.481], [1.454, 1.468]], "C–O": [[1.429, 1.445]]}, "largest_move_in_the_slab_but_for_H_ang": {"Cu": 0.21}, "shortest_distance_to_its_periodic_images_ang": 3.93}, "parts_of_the_energy_eV": {"straining_the_slab": 0.12, "straining_the_adsorbate": 0.41, "between_its_periodic_images_without_the_slab": -0.01, "joining_the_two_in_those_shapes": -1.58}, "rVV10's_term_within_the_whole_eV": -0.67, "bader_charges_e": {"net_on_the_adsorbate's_atoms": 0.0, "at_its_closest_bonds_before_and_after": {"adsorbate O (which had bonds to 1 C and 1 H)": [-1.13, -1.14], "adsorbate N (which had bonds to 3 C)": [-1.05, -1.01], "surface Cu": [-0.03, 0.14]}}, "dipole_of_the_free_adsorbate_debye": 2.24, "work_function_clean_and_covered_eV": [4.93, 3.12], "d_band_centre_of_the_clean_site_from_the_fermi_level_eV": {"Cu": -2.6}, "other_relaxed_structures": [{"binding": "Its O is bonded to 1 Cu of the surface.", "closest_bonds": ["adsorbate O (which had bonds to 1 C and 1 H) to surface Cu, 2.09 Å"], "energy_from_the_same_zero_eV": -1.01}, {"binding": "Its O is bonded to 1 Cu of the surface.", "closest_bonds": ["adsorbate O (which had bonds to 1 C and 1 H) to surface Cu, 2.27 Å"], "energy_from_the_same_zero_eV": -0.98}, {"binding": "Its H is near enough to the surface's Cu for a long or partial bond.", "closest_bonds": ["adsorbate H (which had bonds to 1 C) to surface Cu, 2.04 Å"], "energy_from_the_same_zero_eV": -0.91}], "structure": {"about": "In Å, from the slab's nearest atom, with z along the outward normal.", "cell_ang": [[10.07, 0.0, 0.0], [-5.035, 8.721, 0.0], [0.0, 0.0, 27.0]], "adsorbate": ["C 2.65 1.33 3.01", "N 2.63 -0.04 2.48", "C 3.93 -0.66 2.79", "C 1.62 -0.91 3.11", "C 0.18 -0.41 3.28", "C -0.04 0.44 4.54", "C -0.74 -1.62 3.34", "O -0.14 0.40 2.13", "H 1.74 1.85 2.74", "H 3.49 1.86 2.55", "H 2.79 1.34 4.10", "H 3.96 -1.68 2.42", "H 4.11 -0.66 3.88", "H 4.74 -0.09 2.31", "H 1.60 -1.83 2.50", "H 1.96 -1.20 4.12", "H 0.22 -0.13 5.43", "H 0.56 1.35 4.52", "H -1.09 0.72 4.61", "H -1.78 -1.31 3.47", "H -0.67 -2.20 2.41", "H -0.47 -2.27 4.17", "H -1.07 0.70 2.19"], "nearest_atoms_of_the_slab": ["Cu 0.00 0.00 0.00", "Cu 2.54 0.01 0.15", "Cu 5.06 0.02 -0.09", "Cu -1.26 -2.18 -0.08", "Cu 3.79 -2.19 -0.09", "Cu 1.27 -2.20 -0.08", "Cu 3.79 2.21 -0.08", "Cu -1.27 2.22 -0.10", "Cu -2.53 0.02 -0.09", "Cu 1.27 2.23 -0.09", "Cu 0.01 -4.35 -0.06", "Cu 6.30 -2.17 -0.07", "Cu 6.30 2.19 -0.05", "Cu 2.52 -4.35 -0.05", "Cu 2.52 4.38 -0.05", "Cu 5.04 -4.34 -0.06"]}}, "as_the_other_functionals_relaxed_it": {"rev-vdW-DF2": {"lattice_longer_by_percent": 1.3, "bond_from_its_O_to_Cu_ang": 2.23}, "vdW-DF2": {"lattice_longer_by_percent": 5.4, "binding": "Its O is near enough to the surface's Cu for a long or partial bond.", "distance_from_its_O_to_Cu_ang": 2.45}}, "orbital_levels_from_the_vacuum_eV": {"about": "An empty level within 1.2 eV of the vacuum is left out.", "r²SCAN+rVV10": {"free_adsorbate": {"highest_filled": -5.39}}}, "runs_below": "They are those on the slab with its adsorbate, and any that ran out of memory. The references' had like inputs, and are left out with their warnings. The first steps were stopped after six on purpose, which the DFT code can call a failure.", "run_times": ["relaxations with a learned potential, and not DFT (87 atoms): 27 s on one shared H100.", "search for poses with the learned potential PET-MAD-S 1.6.0 and D3 (87 atoms): 1,618 s on 16 vCPUs (AMD EPYC).", "r²SCAN+rVV10 first steps from several poses in the DFT code, 3 runs (87 atoms): 694 to 1,401 s each on 8 vCPUs (AMD EPYC, Intel Xeon).", "r²SCAN+rVV10 relaxation, 4 runs (87 atoms): 86 to 478 s each on 8 vCPUs (AMD EPYC).", "r²SCAN+rVV10 single point, 4 runs (87 atoms): 309 to 768 s each on 16 vCPUs (AMD EPYC).", "rev-vdW-DF2 relaxation (87 atoms): 417 s on 8 vCPUs (Intel Xeon).", "rev-vdW-DF2 single point (87 atoms): 97 s on 16 vCPUs (AMD EPYC).", "vdW-DF2 relaxation (87 atoms): 676 s on 8 vCPUs (AMD EPYC).", "vdW-DF2 single point (87 atoms): 153 s on 16 vCPUs (AMD EPYC)."]}